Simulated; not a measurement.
{"formula": "CaAg2TiS4", "space_group": "I-42m", "property": "dielectric response", "method": {"name": "r²SCAN perturbation theory, at 0 K", "program": "dft", "known_error": "In our tests against measurements, in r²SCAN, electronic permittivities over 5, in transition metals' compounds, were typically 16% too high (12 crystals), and static ones under 20 in those compounds were 13% off (10, mostly measured at room temperature)."}, "notes": ["The indices and the reflectance, at normal incidence, hold well below the gap and above the vibrations, and the polarisability is by Clausius and Mossotti's relation. A single permittivity is a mean over directions, and the single index and the reflectance follow from the mean electronic permittivity. The principal indices are listed lowest first, and the birefringence is their spread.", "Tensors have x along a and y in the plane of a and b, and a Born tensor is that of the atom at its site's listed position, with a row for each direction of the field.", "The listed frequencies are harmonic, at Γ and transverse, with each degenerate set given once. Stability away from Γ wasn't calculated.", "The static permittivity is for a cell that keeps its shape, so it leaves out any part from a piezoelectric strain.", "The remaining notes are on the crystal's structure and ground state.", "r²SCAN puts Cu's and Ag's filled d levels too high, so such a compound's gap is typically 0.6 to 1.1 eV too narrow, and can close."], "caution": "Some of these results are doubtful; see the notes after them.", "values": {"static_permittivity": 10.3, "electronic_permittivity": 6.45, "ionic_permittivity": 3.83, "refractive_index": 2.54, "principal_refractive_indices": [2.5, 2.5, 2.615], "birefringence": 0.115, "reflectance_below_the_gap": 0.189, "electronic_polarisability_Å3_per_formula_unit": 29.9, "static_permittivity_tensor": [[9.67, 0, 0], [0, 9.67, 0], [0, 0, 11.5]], "electronic_permittivity_tensor": [[6.25, 0, 0], [0, 6.25, 0], [0, 0, 6.84]], "born_charges_e": [{"site": "Ag", "mean": 0.95, "tensor": [[0.95, 0.02, 0], [-0.02, 0.95, 0], [0, 0, 0.96]]}, {"site": "Ca", "mean": 2.58, "tensor": [[2.92, 0, 0], [0, 2.92, 0], [0, 0, 1.91]]}, {"site": "Ti", "mean": 3.55, "tensor": [[3.27, 0, 0], [0, 3.27, 0], [0, 0, 4.1]]}, {"site": "S", "mean": -2.01, "tensor": [[-2.02, -0.97, 0.61], [-0.97, -2.02, 0.61], [0.96, 0.96, -1.98]]}], "infrared_active_frequencies_cm-1": [41, 68, 90, 111, 160, 223, 237, 245, 404, 411], "permittivity_that_each_adds": [0.02, 0.1, 0.31, 0.6, 0.5, 0.27, 0.15, 0.65, 0.5, 0.73], "other_optical_frequencies_cm-1": [31, 225, 228, 240, 376], "highest_polar_longitudinal_frequency_cm-1": 450}, "structure": {"cell": {"a": 6.052, "c": 10.598}, "sites": [["Ag", "4d", 0, 0.5, 0.25], ["Ca", "2a", 0, 0, 0], ["Ti", "2b", 0, 0, 0.5], ["S", "8i", 0.218, 0.218, 0.3775]], "relaxed_in": "r²SCAN", "starting_structure": "a calculated one from the Alexandria database"}, "ground_state": {"method": "r²SCAN", "program": "dft", "energy_above_hull_meV_per_atom": 69, "magnetic_order": "none"}, "notes_on_the_results": {"notes": ["The k-mesh may be coarse for the vibrations. It wasn't refined further, since a small error in their forces would change the static permittivity by under 4%.", "Of the 3.83 that the ions add to the mean permittivity, 0.73 comes from the vibration at 411 cm⁻¹ (kinetic energy 50% S and 50% Ti), 0.65 from that at 245 cm⁻¹ (51% Ca and 47% S) and 0.60 from that at 111 cm⁻¹ (40% Ag, 35% S and 25% Ti). The lowest vibration that adds 0.1 or more is at 90 cm⁻¹ (65% Ca, 19% S and 10% Ag), and adds 0.31. The polar vibrations' mean frequency, weighted by what each adds and taken over inverse squares, is 158 cm⁻¹. That leaves out those under 68 cm⁻¹, which together add only 0.02.", "The lowest optical vibration's kinetic energy is 93% Ag, and the highest one's 50% S and 50% Ti."]}, "run_times": {"this_property": ["r²SCAN DFPT Γ-point phonons, permittivity and Born charges with their ground state (8 atoms, 75 k-points, further k-points of its own for the field's response): 30 s on 16 vCPUs (Intel Xeon)."]}}